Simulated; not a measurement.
{"formula": "CaPtGe2Si", "space_group": "I4mm", "property": "Bader charges", "method": {"name": "r²SCAN, with Bader's analysis of the density", "program": "our DFT code", "known_error": "In our tests on over 100 crystals, our DFT code's and VASP's mean charges of an element differed by 0.01 e in the median, and by about 0.3 e at most, in perchlorates, where our DFT code's match a calculation with all the electrons."}, "notes": ["A Bader charge is not an oxidation state: in a salt it's usually smaller, and in an alloy it also counts how the atoms share the space.", "Our own script averages the atoms' charges, and gives any maximum of the density on a bond between two like atoms of a non-metal or metalloid to those atoms.", "Electrons between the atoms, as in an electride, count as an atom's unless the density has a maximum there.", "The values leave out spin–orbit coupling."], "values": {"mean_charges_e": {"Ca": 1.45, "Pt": -1.53, "Ge": -0.02, "Si": 0.12}, "mean_basin_volumes_Å3": {"Ca": 13.8, "Pt": 26.2, "Ge": 18.6, "Si": 17.6}}, "structure": {"cell": {"a": 4.371, "c": 9.938}, "sites": [["Ca", "2a", 0, 0, 0], ["Pt", "2a", 0, 0, 0.366], ["Ge", "4b", 0, 0.5, 0.2421], ["Si", "2a", 0, 0, 0.5997]], "relaxed_in": "r²SCAN", "starting_structure": "a calculated one from the Open Quantum Materials Database"}, "ground_state": {"method": "r²SCAN", "program": "our DFT code", "energy_above_hull_meV_per_atom": 77, "magnetic_order": "none"}, "run_times": {"this_property": ["Our DFT code, r²SCAN single point with Bader charges (5 atoms, 972 k-points): 19 s on 4 vCPUs (AMD EPYC)."]}}